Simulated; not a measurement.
{"formula": "Ti3Ir2Zn", "space_group": "P-3m1", "property": "orbital make-up of the electronic states", "method": {"name": "r²SCAN, with Löwdin's projections of the states", "program": "our DFT code", "known_error": "In our tests on 61 crystals, our DFT code and VASP agreed within 0.05 eV on a centre and 1 point on a share nine times in ten, but another choice of orbitals often changes a share by 10 to 60% of itself, and typically moves a centre by 0.1 eV, or by 0.3 for an early metal's d and 0.7 for a metal's p."}, "notes": ["Our DFT code projects the states on free atoms' orbitals, made orthogonal by Löwdin's method, and our own script averages over energy, so counts and shares are approximate.", "A shell's centre is the mean energy of the middle 80% of its filled states, over all its element's atoms, and its marks are the means around their 10% and 90% points. Its count includes its share of the bonds, so a formally empty shell has one too.", "In our tests against measurement (in arXiv:1505.05245 and arXiv:2007.11150), r²SCAN put the d states of Zn and Cd 1.6 to 3.2 eV too high.", "Energies are from the Fermi level, and states are counted down to −12 eV, or −17 for Ti 3d and Zn 3d. A shell may have gaps between its marks, so its centre is a mean and needn't be a level. Weight in a distant band can pull a mark far out, and the centre too.", "Densities of states are of both spins, and are converged to about 5%, except beside narrow peaks and in dips. Those at the Fermi level are averaged over about 0.1 eV, so beside a steep edge they take in its tail.", "The rest of the states lies in shells that aren't named, such as most elements' outer s, or in no orbital, as between the atoms. Most metals' empty p shells aren't projected on, so their neighbours' counts and shares take in part of that weight.", "These states are calculated without spin–orbit coupling, which would split Ir 5d."], "structure": {"cell": {"a": 4.368, "c": 5.5}, "sites": [["Ti", "1a", 0, 0, 0], ["Ti", "2d", "1/3", "2/3", 0.3214], ["Ir", "2d", "1/3", "2/3", 0.7917], ["Zn", "1b", 0, 0, 0.5]], "relaxed_in": "r²SCAN", "starting_structure": "a calculated one from the Alexandria database"}, "values": {"filled_shells": {"Ti 3d": {"electrons_per_atom": 2.9, "centre_eV": -2.56, "lower_mark_eV": -5.1, "upper_mark_eV": -0.3}, "Ir 5d": {"electrons_per_atom": 8.0, "centre_eV": -3.7, "lower_mark_eV": -5.0, "upper_mark_eV": -2.1}, "Zn 3d": {"electrons_per_atom": 9.9, "centre_eV": -7.77, "lower_mark_eV": -7.9, "upper_mark_eV": -7.5}}, "states_at_the_fermi_level_per_eV_per_atom": 0.83, "mean_states_per_eV_per_atom_in_ranges_from_the_fermi_level": {"−1.5 to 0 eV": 0.57, "−0.3 to 0 eV": 0.67, "0 to 0.3 eV": 1.21, "0 to 1.5 eV": 1.33}, "shares_at_the_fermi_level_percent": {"Ti 3d": 65, "Ir 5d": 20, "the rest": 15}, "states_at_the_fermi_level_per_eV_per_atom_of_its_element": {"Ti 3d": 1.07, "Ir 5d": 0.5, "Zn 3d": 0.014}}, "ground_state": {"method": "r²SCAN", "program": "our DFT code", "energy_above_hull_meV_per_atom": 48, "magnetic_order": "none"}, "notes_on_the_results": {"notes": ["Within 1.5 eV of the Fermi level the density of states, per eV and atom and averaged over about 0.1 eV, is highest (1.88) at the upper end of that range. Within 1.5 eV of the Fermi level it is lowest (0.45) at −1.00 eV."]}, "run_times": {"this_property": ["Our DFT code, r²SCAN single point with density of states (6 atoms, 567 k-points, 3,468-point k-mesh for the density of states): 43 s on 4 vCPUs (Intel Xeon)."]}}